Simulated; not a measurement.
{"fragment": "HfI", "formula": "HfI", "face": "HfSi(210)", "about": "Part of a network of reactions for the thermal atomic layer deposition of HfSi on itself. The slab was cut from the crystal at rev-vdW-DF2's lattice (a = 6.878, b = 3.778, c = 5.234 Å), and is 6.0 Å thick, with its lowest 42% of atoms held and Si outermost. In rev-vdW-DF2 it had the lowest surface energy of 39 endings of 9 low-index faces that aren't polar, each in its smallest cell, at chemical potentials midway between those of the film's equilibria with its two neighbouring solids. In rev-vdW-DF2's tests of this slab with Cl, CO and an adatom, a finer k-mesh than the energies' moved an energy of adsorption by up to 0.004 eV (0.2%), a wider cell (where the site was the same) by 0.009 eV (0.5%), and more held layers by 0.07 eV (4.1%), where the percentages are of those energies' mean size.", "method": "Plane-wave PAW DFT. rev-vdW-DF2 made the structures and vibrations, from starts that learned potentials proposed, and r²SCAN+rVV10, optB88-vdW and RPBE are single points on those structures. optB88-vdW is close kin to rev-vdW-DF2, so their agreement shows little, and RPBE has no dispersion, so it binds large fragments too weakly. A star marks what is adsorbed. Each fragment is alone in its cell on a clean face, where a film that grows is crowded and rough. Energies are electronic, with no zero-point energy unless they say so. The slab is Hf24Si24, with its lowest 20 atoms held, in a cell of 1.07 nm² by 22.5 Å, with a dipole correction. Its k-mesh is 2×2 shifted for structures and 3×3 for energies, which are extrapolated from a Gaussian smearing of 0.2 eV. Each energy had a search for lower electronic states. rev-vdW-DF2's also tested for a magnet, and the other methods have spin only where it found one. Free molecules and solids were relaxed in rev-vdW-DF2 too, in cells and meshes of their own, and each method has one cutoff for them and the slab. Atoms count as bonded within 1.22 times the sum of their covalent radii plus 0.1 Å, and hollows of different stacking aren't told apart. Wavenumbers are with the slab held still, so by the reduced mass the stretch of a bond to one of its atoms is too low, by up to about half where that atom is much the lighter.", "search": "The learned potential PET-MAD relaxed 40 starts, which were made by docking it at random sites. It then tried 16 changes to the lowest. Another learned potential relaxed 48 more starts. DFT relaxed 4 of the proposed structures.", "known_errors": ["Against 9 binding energies of H, O and small molecules on Ru, Rh and Ir, derived from measurements, the mean absolute error was 0.33 eV (29% of the mean size) in rev-vdW-DF2, 0.49 (43%) in r²SCAN+rVV10, 0.33 (29%) in optB88-vdW and 0.29 (25%) in RPBE. In rev-vdW-DF2, all of them were too strong. RPBE's error is mostly that of NH₃ and two alkanes, which it binds too weakly or not at all. In rev-vdW-DF2, 7 differences between them of over 0.2 eV (0.61 on average) were 25% off, and 100% had the right sign. So rev-vdW-DF2 missed our pass mark (0.2 eV and 25%, with differences under 50% off and 85% right in sign). Trends between faces are barely tested. No measured case had a halogen, a precursor or a large ligand, or was on Mo or a compound.", "In all 26 whole reactions that were checked against tabulated enthalpies (of metal halides, carbonyls and RuO₄), all four methods put the way from the gaseous precursor to the film too far uphill, by a mean 1.6 to 1.9 eV a molecule (47% to 57% of the mean size). Their spread doesn't show this error, and how it's shared among the steps is unknown.", "A random 75 early fragments were searched again, about three times as hard and from another seed. In rev-vdW-DF2 that found a state over 0.1 eV lower (3% of a mean formation energy) in 6 of them, by at most 0.8 eV. The larger ones among them had had about 50 to 65 starts on PET-MAD, where later ones have 112."], "formation_energy_eV": {"reaction": "Hf(solid) + HI(g) → HfI* + 0.5 H2(g)", "rev-vdW-DF2": -1.33, "r²SCAN+rVV10": -1.34, "optB88-vdW": -1.36, "RPBE": -0.92, "range": "0.44 eV, 36% of their mean size (0.03 eV without RPBE)", "signs": "agree"}, "in_rev-vdW-DF2": {"bonded": "Hf to 4 Hf and 2 Si; I to 1 Hf", "bonds_to_the_slab_Å": {"Hf1–Si(s)": [2.5, 2.77], "Hf1–Hf(s)": [3.07, 3.16, 3.2, 3.77], "I2–Hf(s)": [3.11]}, "own_bonds_Å": {"Hf1–I2": 2.8}, "bader_charge_e": 0.3, "bader_charges_e": {"Hf1": 0.88, "I2": -0.58}, "work_function_eV": {"clean": 4.4, "with_it": 4.12}, "d_band_centre_of_the_bonded_atoms_when_clean_eV": 1.42, "largest_move_of_a_slab_atom_Å": 0.41, "wavenumbers_cm-1": "33 47 58 77 130 169", "poses_and_their_eV_above_it_on_the_structures_mesh": [["Hf to 4 Hf and 2 Si; I to 1 Hf", 0.0], ["Hf to 4 Hf and 2 Si; I to 1 Hf", 0.15], ["Hf to 4 Hf and 2 Si", 0.15]], "structure_Å": "Hf1 0.00 0.00 1.36; I2 -1.00 2.20 2.78; Si(s) -0.40 -0.01 -1.11; Hf(s) -3.05 0.02 -0.85; Hf(s) 2.02 1.18 -0.82; Hf(s) 1.44 -2.03 -0.44; Hf(s) -0.90 2.51 -0.32; Si(s) -1.27 -2.10 0.09"}, "run_times": ["a search for a fragment's poses with the learned potential PET-MAD (50 atoms): 123 s on 16 vCPUs (Intel Xeon).", "relaxations with a learned potential, and not DFT (50 atoms): 5 s on one shared H100.", "rev-vdW-DF2 relaxation of a slab, 5 runs (48 to 50 atoms): 64 to 264 s each on 16 vCPUs (AMD EPYC, Intel Xeon).", "rev-vdW-DF2 single point on a slab, with a search for lower electronic states, 3 runs (48 to 50 atoms): 25 to 366 s each on 16 vCPUs (Intel Xeon).", "r²SCAN+rVV10 single point on a slab, with a search for lower electronic states, 2 runs (48 to 50 atoms): 90 to 143 s each on 16 vCPUs (AMD EPYC, Intel Xeon).", "optB88-vdW single point on a slab, with a search for lower electronic states, 2 runs (48 to 50 atoms): 31 to 50 s each on 16 vCPUs (AMD EPYC).", "RPBE single point on a slab, with a search for lower electronic states, 2 runs (48 to 50 atoms): 24 to 41 s each on 16 vCPUs (AMD EPYC).", "rev-vdW-DF2 force constants of an adsorbate by finite differences in the DFT code (50 atoms): 245 s on 16 vCPUs (Intel Xeon)."]}